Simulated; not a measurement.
{"formula": "SrMgNi4", "space_group": "F-43m", "property": "electric field gradients and quadrupole couplings", "method": {"name": "r²SCAN", "program": "our DFT code", "known_error": "In our tests on 74 crystals, none a known magnet or with a U, 83 quadrupole couplings lay typically 10% from the measured ones, but small ones can be far off, and in four salts with nearly degenerate d orbitals Fe's Mössbauer splittings were mostly 1.6 to 3 times too large."}, "notes": ["The gradients are for atoms at rest. Vzz is the tensor's principal value of largest size. A coupling is the size of eQVzz/h, for the isotope's tabulated quadrupole moment Q (Stone, IAEA, INDC(NDS)-0833, 2021).", "The gradient at Ni is less sure than the known error says. In our repeats of gradients over 0.3 × 10²¹ V/m² that passed our other checks, our DFT code's and VASP's sizes differed by over a quarter at 17 of 48 sites of Ni and 12 of 44 of Ir, against 4% of all others.", "The gradients are those of the magnetic state, whose order, uneven filling of the orbitals or slight distortion can give a site a gradient or an asymmetry that the structure's symmetry forbids. Where it makes a site's atoms differ, the largest is given. An NQR line leaves out the hyperfine field of that order, which would split it."], "caution": "The crystal's structure or ground state is in some doubt; see the notes after the results.", "values": {"sites": {"Sr": {"Vzz_1e21_V_per_m2": 0.0}, "Mg": {"Vzz_1e21_V_per_m2": 0.0}, "Ni": {"Vzz_1e21_V_per_m2": -1.34, "asymmetry": 0.0, "Vzz_axis": "along ⟨111⟩", "isotope": "61Ni", "quadrupole_coupling_size_MHz": 5.26, "highest_NQR_line_MHz": 2.63}}}, "structure": {"cell": {"a": 7.09}, "sites": [["Sr", "4a", 0, 0, 0], ["Mg", "4c", 0.25, 0.25, 0.25], ["Ni", "16e", 0.6235, 0.6235, 0.6235]], "relaxed_in": "r²SCAN", "starting_structure": "a calculated one from the Alexandria database"}, "ground_state": {"method": "r²SCAN", "program": "our DFT code", "energy_above_hull_meV_per_atom": 121, "magnetic_order": "ferromagnetic"}, "notes_on_the_results": {"notes": ["Among the atoms of Ni, Vzz lies along 4 different directions.", "By Löwdin's projections, Ni's d orbitals hold 8.91 electrons, and dxy + dx²−y² − (dxz + dyz)/2 − dz² is +0.18, with z along the axis of Vzz. These counts move charge from anions to cations, so they compare only between sites with like neighbours, and to about 0.03 electron. A positive imbalance makes Vzz more positive, but uneven p orbitals, which aren't counted, often outweigh it.", "The remaining notes are on the crystal's structure and ground state.", "DFT often gives a metal weak moments that the real one lacks, so this one's may not be real."]}, "run_times": {"this_property": ["Our DFT code, r²SCAN single point with electric field gradients, 2 runs (6 atoms, spin-polarised): 79 s (13×13×13 k-mesh) and 2.6 min (16×16×16 k-mesh) on 4 vCPUs (Intel Xeon).", "Our DFT code, r²SCAN single point (6 atoms, 1,024 k-points, spin-polarised): 33 s on 4 vCPUs (Intel Xeon).", "Together these used 18 vCPU-minutes."]}}